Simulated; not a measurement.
{"material": "amorphous Hf₄₉Al₂₉Zr₂₂ oxynitride with 13% N", "family": "amorphous high-κ oxides", "design": {"base": "Hf", "second": "Zr", "second_percent": 22, "third": "Al", "third_percent": 29, "fourth": null, "fourth_percent": 0, "nitrogen": 13}, "nominal_atomic_percent": {"Al": 10.58, "Hf": 17.87, "N": 8.26, "O": 55.27, "Zr": 8.02}, "method": "One cell of this glass, which learned potentials quenched from the melt and DFT then relaxed. One cell's values scatter about the glass's. Springs kept the hot anions from pairing. So fast a quench leaves more disorder than a real glass has, and the composition may really crystallise or unmix. VASP then calculated the cells in r²SCAN+rVV10 at one k-point, without spin. A cell counts as relaxed if no force is over 0.15 eV/Å. A learned potential proposes how the ions follow a strain or a field, and directions in which it slides are pinned. That can leave one cell's modulus a fifth too high. The moduli are Voigt's averages, an upper bound. Neighbours are counted within 1.32 times the cation's usual distance to its three nearest anions, and their means are over the cations. The mean bond length averages each kind of bond's median. The formation energy is from the elements' crystals and molecules, whose runs had their own cutoff and k-meshes, with no correction. The electrons' responses are plain r²SCAN's. The spectrum is of independent electrons on a finer mesh, with the empty bands raised by HSE06's shift. Tauc's line is fitted where α is 30,000 to 200,000 per cm, and no gap is given where it ends well below the cells' lowest transitions. The index is at 633 nm, from ε∞ in a finite field, with that spectrum's dispersion.", "check_against_measurements": {"summary": "Against measurements on dense films and bulk glasses of oxides and oxynitrides, this method's mean error, and its root-mean-square error in a change, were: density 1% low and 5% (45 cases); Young's modulus 18% low and 21% (29 cases); index 1% high and 3% (34 cases); dielectric constant κ 3% low and 37% (76 cases); Tauc gap 13% low and 23% (31 cases, and 1 with no value). Over amorphous materials of all sorts, they were 1% high and 2% for 50 bond lengths, and 1% high and 13% for 53 coordination numbers. No formation energy or thermal conductivity was compared.", "properties": {"density": {"bar": "met", "least_change_taken_as_resolved": "12%"}, "Young's modulus": {"bar": "missed, with an error in a change of 21% (23% among films), against a bar of 11% and 64% for predicting no change", "least_change_taken_as_resolved": "26%"}, "refractive index": {"bar": "missed, with an error in a change of 4.1% among films, against a bar of 3.5% and 19% for predicting no change", "least_change_taken_as_resolved": "7%"}, "dielectric constant κ": {"bar": "missed, with an error in a change of 37% (45% among films), against a bar of 15% and 90% for predicting no change", "least_change_taken_as_resolved": "57%"}, "Tauc gap": {"bar": "missed, with an error in a change of 23%, against a bar of 9% and 39% for predicting no change", "least_change_taken_as_resolved": "26%"}, "mean bond length": {"bar": "missed, with an error in a change of 2.7% among films, against a bar of 2% and 22% for predicting no change", "least_change_taken_as_resolved": "4%"}, "mean coordination number": {"bar": "missed, with an error in a change of 13% (15% among films), against a bar of 10% and 69% for predicting no change", "least_change_taken_as_resolved": "17%"}}}, "atoms_in_the_cell": {"Al": 10, "Hf": 17, "N": 8, "O": 53, "Zr": 8}, "density_g_per_cm3": 7.534, "youngs_modulus_gpa": 187.273, "mean_coordination": 6.057, "mean_bond_length_angstrom": 2.069, "formation_energy_ev_per_atom": -3.33, "static_dielectric_constant": 23.346, "refractive_index": 2.165, "tauc_gap_ev": 4.069, "bulk_modulus_gpa": 147.234, "shear_modulus_gpa": 72.699, "electronic_dielectric_constant": 4.513, "hse06_gap_between_levels_at_gamma_ev": 4.006, "failures": [], "structure_from_the_learned_potential": {"cubic_cell_side_angstrom": 10.334, "positions_angstrom": {"Al": [[7.371, 7.137, 2.22], [10.033, 6.08, 10.024], [6.16, 2.271, 7.834], [4.636, 0.896, 5.175], [0.846, 4.768, 5.068], [8.304, 4.411, 3.466], [3.686, 6.726, 5.041], [7.242, 10.23, 5.493], [8.546, 9.862, 2.818], [9.629, 8.722, 0.509]], "Hf": [[6.507, 1.667, 2.747], [4.596, 6.093, 1.804], [2.791, 3.246, 3.229], [2.095, 9.796, 6.172], [7.915, 8.357, 8.188], [7.237, 4.282, 0.116], [6.896, 0.519, 10.201], [2.899, 2.695, 7.014], [1.872, 0.53, 9.498], [1.506, 0.037, 2.927], [9.386, 1.011, 8.141], [5.469, 4.102, 5.067], [5.034, 5.293, 8.047], [2.488, 4.653, 10.008], [2.598, 7.937, 10.284], [1.876, 6.555, 7.281], [9.719, 8.434, 5.568]], "N": [[0.622, 10.194, 4.832], [5.062, 5.987, 5.914], [8.536, 7.065, 6.621], [7.309, 4.771, 5.72], [0.963, 2.016, 3.071], [8.665, 9.955, 6.82], [2.528, 3.292, 1.208], [2.726, 6.137, 1.038]], "O": [[8.706, 9.933, 9.614], [10.311, 7.026, 1.243], [4.378, 4.768, 3.387], [3.223, 9.408, 8.816], [0.283, 5.303, 6.742], [0.39, 7.214, 4.332], [3.669, 6.911, 8.568], [6.252, 9.38, 8.948], [3.3, 8.084, 6.195], [4.879, 3.392, 7.043], [9.066, 7.51, 9.54], [5.869, 7.586, 3.087], [6.239, 6.94, 8.265], [5.826, 0.133, 4.025], [6.176, 8.776, 6.207], [0.163, 1.631, 10.011], [4.7, 4.623, 10.162], [9.327, 2.633, 6.85], [2.795, 2.387, 9.06], [4.482, 2.178, 2.576], [6.655, 5.902, 1.138], [1.152, 0.85, 7.498], [0.896, 8.334, 6.993], [6.801, 3.454, 3.572], [1.271, 6.502, 9.209], [7.677, 1.821, 8.783], [8.298, 1.035, 4.166], [2.774, 0.626, 0.955], [1.508, 3.091, 5.588], [3.63, 0.713, 6.649], [7.966, 0.806, 1.676], [10.155, 9.695, 2.1], [6.219, 1.292, 6.239], [9.645, 3.914, 4.48], [8.044, 8.57, 1.567], [5.44, 0.191, 1.343], [4.525, 7.99, 0.861], [0.532, 4.526, 0.142], [6.388, 2.587, 0.825], [8.103, 8.87, 4.316], [2.357, 5.702, 5.48], [1.427, 4.826, 3.302], [8.739, 3.886, 1.712], [2.879, 4.656, 7.889], [8.767, 4.994, 9.288], [0.92, 9.155, 10.043], [6.686, 4.062, 8.444], [3.969, 2.563, 4.948], [3.299, 10.162, 4.162], [5.25, 1.488, 9.168], [8.034, 6.152, 3.504], [3.483, 7.228, 3.404], [2.305, 8.697, 1.965]], "Zr": [[4.504, 9.123, 2.584], [10.063, 1.874, 4.981], [4.204, 2.109, 0.537], [4.843, 8.488, 7.804], [1.397, 6.79, 2.665], [0.269, 2.904, 1.263], [8.671, 4.73, 7.161], [6.978, 6.861, 5.301]]}}, "structure_relaxed_by_dft": {"cubic_cell_side_angstrom": 10.325, "positions_angstrom": {"Al": [[7.356, 7.145, 2.211], [10.029, 6.074, 10.02], [6.157, 2.276, 7.826], [4.628, 0.887, 5.171], [0.837, 4.763, 5.057], [8.29, 4.413, 3.457], [3.683, 6.714, 5.028], [7.234, 10.231, 5.488], [8.539, 9.856, 2.809], [9.622, 8.72, 0.503]], "Hf": [[6.514, 1.669, 2.749], [4.593, 6.093, 1.819], [2.788, 3.237, 3.232], [2.105, 9.785, 6.172], [7.907, 8.363, 8.176], [7.215, 4.286, 0.117], [6.897, 0.517, 10.192], [2.891, 2.682, 7.011], [1.886, 0.537, 9.503], [1.508, 0.024, 2.922], [9.388, 1.025, 8.143], [5.457, 4.078, 5.072], [5.026, 5.291, 8.037], [2.482, 4.63, 9.994], [2.581, 7.921, 10.274], [1.869, 6.541, 7.264], [9.714, 8.429, 5.552]], "N": [[0.618, 10.188, 4.833], [5.053, 5.97, 5.907], [8.522, 7.052, 6.616], [7.299, 4.773, 5.712], [0.961, 2.001, 3.071], [8.647, 9.95, 6.819], [2.508, 3.261, 1.208], [2.727, 6.123, 1.04]], "O": [[8.704, 9.928, 9.604], [10.314, 7.03, 1.237], [4.374, 4.765, 3.396], [3.207, 9.394, 8.808], [0.277, 5.303, 6.728], [0.38, 7.178, 4.336], [3.667, 6.89, 8.559], [6.244, 9.373, 8.95], [3.3, 8.064, 6.188], [4.868, 3.387, 7.047], [9.072, 7.509, 9.521], [5.858, 7.594, 3.081], [6.229, 6.933, 8.253], [5.824, 0.13, 4.029], [6.178, 8.785, 6.219], [0.169, 1.626, 9.996], [4.702, 4.589, 10.155], [9.326, 2.63, 6.845], [2.809, 2.384, 9.058], [4.492, 2.19, 2.584], [6.638, 5.907, 1.14], [1.176, 0.861, 7.492], [0.892, 8.327, 6.975], [6.794, 3.455, 3.574], [1.27, 6.492, 9.196], [7.671, 1.824, 8.772], [8.285, 1.029, 4.156], [2.792, 0.602, 0.97], [1.502, 3.095, 5.579], [3.658, 0.694, 6.663], [7.979, 0.819, 1.667], [10.146, 9.682, 2.099], [6.22, 1.328, 6.213], [9.634, 3.911, 4.458], [8.031, 8.574, 1.55], [5.456, 0.2, 1.354], [4.512, 7.986, 0.853], [0.531, 4.519, 0.149], [6.391, 2.581, 0.826], [8.094, 8.864, 4.307], [2.353, 5.691, 5.461], [1.42, 4.809, 3.293], [8.713, 3.898, 1.708], [2.863, 4.643, 7.868], [8.756, 4.996, 9.308], [0.917, 9.16, 10.034], [6.686, 4.066, 8.427], [3.942, 2.548, 4.959], [3.293, 10.156, 4.166], [5.252, 1.487, 9.161], [8.014, 6.152, 3.489], [3.479, 7.218, 3.393], [2.297, 8.679, 1.959]], "Zr": [[4.494, 9.127, 2.558], [10.049, 1.873, 4.978], [4.217, 2.124, 0.543], [4.833, 8.49, 7.806], [1.405, 6.769, 2.664], [0.255, 2.891, 1.272], [8.651, 4.756, 7.166], [6.966, 6.853, 5.291]]}}, "run_times": ["melt and quench on the learned potential PET-MAD-S 1.6 (with VASP's single points, to correct its pressure), 6 runs (96 to 104 atoms): 4,281 to 10,910 s each on 4 vCPUs (AMD EPYC).", "r²SCAN+rVV10 relaxation in VASP, 6 runs (96 to 104 atoms): 202 to 888 s each on 16 vCPUs (AMD EPYC, Intel Xeon).", "r²SCAN response to a field in VASP, 4 runs (96 to 101 atoms): 774 to 2,127 s each on 16 vCPUs (AMD EPYC).", "r²SCAN+rVV10 force constants in VASP, 4 runs (96 to 101 atoms): 532 to 786 s each on 16 vCPUs (AMD EPYC).", "r²SCAN+rVV10 elastic constants in VASP, 6 runs (96 to 104 atoms): 1,009 to 2,522 s each on 16 vCPUs (AMD EPYC).", "HSE06 levels in VASP, 4 runs (96 to 101 atoms): 246 to 270 s each on 16 vCPUs (AMD EPYC).", "r²SCAN optical spectrum in VASP, 4 runs (96 to 101 atoms): 527 to 759 s each on 16 vCPUs (AMD EPYC, Intel Xeon)."]}